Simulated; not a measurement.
{"formula": "MgTiIrGa", "space_group": "F-43m", "property": "infrared spectrum", "method": {"name": "r²SCAN, from the harmonic vibrations at Γ and the Born charges", "program": "dft", "known_error": "In our tests of r²SCAN on 200 measured infrared and Raman lines of 41 crystals, half of the frequencies were within 1.6% and nine in ten within 7%, soft ones worst, but no intensity was compared with a measurement."}, "notes": ["By symmetry, the optical modes are 3T2, seen in both Raman and infrared spectra.", "The lines are at their harmonic, transverse frequencies. Stability away from Γ wasn't calculated. Intensities are areas, averaged over directions and for a mole of the formula as it's written. A relative one has the largest as 100. Only the main shares of the kinetic energy are given.", "The values leave out spin–orbit coupling.", "The remaining notes are on the crystal's structure and ground state.", "In an intermetallic compound, boride, carbide or silicide of a transition metal, the gap in r²SCAN can be too wide as well as too narrow."], "values": {"infrared_active_lines": 3, "strongest_line_cm-1": 154, "its_intensity_km_per_mol": 1151, "total_intensity_km_per_mol": 1589, "highest_polar_longitudinal_frequency_cm-1": 342, "lines": [{"frequency_cm-1": 154, "symmetry": "T2", "relative_intensity": 100, "raman_active": true, "kinetic_energy": "Ga 44%, Ir 39%"}, {"frequency_cm-1": 214, "symmetry": "T2", "relative_intensity": 35, "raman_active": true, "kinetic_energy": "Ti 54%, Ga 31%"}, {"frequency_cm-1": 341, "symmetry": "T2", "relative_intensity": 3, "raman_active": true, "kinetic_energy": "Mg 68%, Ti 28%"}]}, "structure": {"cell": {"a": 6.202}, "sites": [["Mg", "4a", 0, 0, 0], ["Ti", "4c", 0.25, 0.25, 0.25], ["Ir", "4b", 0.5, 0.5, 0.5], ["Ga", "4d", 0.75, 0.75, 0.75]], "relaxed_in": "r²SCAN", "starting_structure": "a calculated one from the Open Quantum Materials Database"}, "ground_state": {"method": "r²SCAN", "program": "dft", "energy_above_hull_meV_per_atom": 18, "magnetic_order": "none"}, "notes_on_the_results": {"notes": ["The Born charges, as means over directions and each element's atoms, are 2.17 for Mg, 2.38 for Ti, −6.12 for Ir and 1.56 for Ga. A flat surface's strongest phonon polariton, at which the permittivity is −1, lies at 238 cm⁻¹, and most of its motion is that of lines of higher frequency than the one at 154 cm⁻¹."]}, "run_times": {"this_property": ["r²SCAN DFPT Γ-point phonons, permittivity and Born charges with their ground state (4 atoms, 7×7×7 k-mesh, further k-points of its own for the field's response): 21 s on 4 vCPUs (AMD EPYC)."]}}